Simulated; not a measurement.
{"formula": "V8Rh", "space_group": "I4/mmm", "property": "magnetic moments under pressure", "method": {"name": "r²SCAN, from cells of slightly less and more volume with the shape and atoms relaxed, at 0 K", "program": "dft", "known_error": "In our tests of r²SCAN on three strongly magnetic metals, the net moment's fall with pressure was within 12% of the measured one in two of them, but three times too small in YFe₂, and in 29 crystals whose d ln m/d ln V was 1 or more, another meta-GGA found no magnetic order in half, and typically differed by a factor of two in the rest."}, "caution": "The crystal's structure or ground state is in some doubt; see the notes after the results.", "values": {"log_moment_slope_with_log_volume": null, "hydrostatic_bulk_modulus_GPa": 205}, "structure": {"cell": {"a": 8.923, "c": 2.987}, "sites": [["V", "8h", 0.3307, 0.3307, 0], ["V", "8i", 0.3339, 0, 0], ["Rh", "2a", 0, 0, 0]], "relaxed_in": "r²SCAN", "starting_structure": "a calculated one from the Open Quantum Materials Database"}, "ground_state": {"method": "r²SCAN", "program": "dft", "energy_above_hull_meV_per_atom": 2, "magnetic_order": "ferromagnetic", "kind_of_order_is_decided_in_this_method": false}, "notes_on_the_results": {"notes": ["With 2% less and more volume (steps of 0.02 in ln V), and the shape and atoms relaxed, in the same magnetic order, the pressure changes by +4.31 and −3.91 GPa, which is a bulk modulus of 205 GPa. Each 1% of volume changes a by 0.36% and c by 0.28%.", "The moments are lost when squeezed, so no slope is given. From the squeezed cell to the stretched one, the integral of the spin density's size is 0.000, 0.053 and 0.108 μB per atom.", "The remaining notes are on the crystal's structure and ground state.", "The magnetic order is undecided, since the lowest states are too close to rank with confidence. DFT often gives a metal weak moments that the real one lacks, so this one's may not be real."]}, "run_times": {"this_property": ["r²SCAN relaxation in a fixed cell, 10 runs (9 atoms, 768 k-points, spin-polarised, 3 steps): 22 to 36 s each on 16 vCPUs (AMD EPYC), summing to 4.6 min."]}}